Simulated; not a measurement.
{"material": "amorphous Al₀.₆Sn₀.₄O₁.₀₃N₀.₄₄ on GaN", "family": "amorphous insulators on GaN and silicon carbide", "design": {"channel": "GaN", "host": "Al", "guest": "Sn", "share": 0.4, "nitrogen": 0.3}, "what": "one cell of amorphous Al₀.₆Sn₀.₄O₁.₀₃N₀.₄₄", "formula": "Al30Sn20N22O52", "method": "Quenched from the melt with the learned potential PET-MAD, which also gave the vibrations, and relaxed with its cell in r²SCAN (our DFT code). The gap with vibrations is from one snapshot, so its difference from the gap at rest is noisy. A gap is at Γ. It passes over one filled level for every 20 anions, and up to as many empty ones that are spread over fewer than ten atoms. The optical permittivity is from r²SCAN in VASP.", "check_against_measurements": {"summary": "Barriers for holes were compared with 18 photoemission values from three groups, mostly of simple oxides on GaN. A change of insulator within one group's values was 0.63 eV off, against 1.03 eV for predicting no change, but among the metal oxides alone it was hardly better than predicting no change. Barriers for electrons failed the same check (1.6 eV off, no better than no change), and oxynitrides, the interface's own dipole and the other properties are unchecked.", "properties": {"barrier for holes": {"bar": "missed, with an error in a change of 0.63 eV, where 0.5 was allowed and predicting no change gives 1.03", "least_change_taken_as_resolved": "0.65 eV"}}, "failed": {"barrier for electrons": "an error in a change of 1.63 eV, against a bar of 0.50 and 1.60 for predicting no change"}}, "caveats": ["By our own rule, a cell is partly crystallised if its cations' strongest Bragg peak is over half a perfect crystal's. Glassy ones have 0.15 to 0.4 of it, and some lie between.", "The hybrid's gaps of these glasses can miss those of real films by about 2 eV either way. Silica's is 9.9 eV against a measured 8.9 (Afanas'ev and Stesmans, 2000), and MgO's barriers on GaN are 2.3 eV for holes and 0.1 for electrons, against a measured 1.2 and 2.8 (Supardan and colleagues, 2019)."], "caution": "Some of these results are doubtful; see the notes after them.", "quench_ps": 14.7, "partly_crystallised": false, "density_g_cm3": 4.596, "optical_permittivity_zz": 3.94, "gap_ev": {"r2scan": 1.957, "hse06": 2.829, "dielectric_dependent_pbe0": 3.594, "dielectric_dependent_pbe0_with_vibrations": 3.312}, "cations": {"Al": {"anions_around": 4.2, "median_bond_angstrom": 1.815}, "Sn": {"anions_around": 5.35, "median_bond_angstrom": 2.107}}, "largest_force_left_ev_angstrom": 0.037, "structure_from_learned_potential": {"lattice_angstrom": [[11.62, 0.0, 0.0], [0.0, 11.62, 0.0], [0.0, 0.0, 11.62]], "sites_fractional": [["Al", 0.977, 0.9017, 0.1108], ["O", 0.7519, 0.1601, 0.5468], ["O", 0.9385, 0.7308, 0.7592], ["O", 0.2587, 0.1421, 0.8609], ["Sn", 0.2543, 0.3169, 0.9041], ["Al", 0.1582, 0.6841, 0.5216], ["O", 0.6042, 0.9901, 0.1565], ["Sn", 0.0542, 0.3123, 0.1325], ["Sn", 0.9117, 0.905, 0.7914], ["Al", 0.1589, 0.4543, 0.652], ["Sn", 0.5855, 0.9095, 0.7637], ["O", 0.9004, 0.8172, 0.4247], ["O", 0.8384, 0.8564, 0.1511], ["O", 0.6627, 0.3779, 0.9131], ["O", 0.133, 0.6102, 0.6574], ["Al", 0.5377, 0.8332, 0.4856], ["Al", 0.1242, 0.8983, 0.9225], ["N", 0.2734, 0.401, 0.7567], ["Al", 0.5277, 0.7922, 0.993], ["Sn", 0.1558, 0.5505, 0.0454], ["N", 0.0166, 0.566, 0.1567], ["Sn", 0.9332, 0.111, 0.5902], ["O", 0.4151, 0.9898, 0.7643], ["N", 0.4428, 0.7244, 0.8724], ["N", 0.9225, 0.3631, 0.9985], ["O", 0.6492, 0.5992, 0.7557], ["O", 0.889, 0.288, 0.2184], ["Sn", 0.6989, 0.427, 0.7371], ["O", 0.0091, 0.0455, 0.4417], ["N", 0.2035, 0.3773, 0.0614], ["Sn", 0.3989, 0.1518, 0.3829], ["N", 0.8034, 0.0544, 0.3044], ["O", 0.5406, 0.332, 0.7347], ["Al", 0.7987, 0.3992, 0.2752], ["O", 0.6907, 0.3063, 0.3362], ["O", 0.4257, 0.8349, 0.1075], ["O", 0.7526, 0.8302, 0.7311], ["N", 0.3122, 0.7097, 0.5054], ["O", 0.7607, 0.4566, 0.1398], ["Al", 0.659, 0.0456, 0.5078], ["Sn", 0.7748, 0.8785, 0.3204], ["N", 0.5655, 0.1037, 0.3959], ["N", 0.6108, 0.913, 0.9326], ["Sn", 0.7347, 0.5817, 0.4443], ["Al", 0.7733, 0.1617, 0.8384], ["Al", 0.5476, 0.2827, 0.8789], ["Sn", 0.1898, 0.0151, 0.2086], ["Al", 0.9058, 0.3966, 0.5229], ["Al", 0.297, 0.7575, 0.9212], ["Sn", 0.7599, 0.3016, 0.0433], ["O", 0.2801, 0.9103, 0.933], ["O", 0.0393, 0.9171, 0.2594], ["O", 0.1052, 0.3994, 0.2923], ["N", 0.738, 0.7021, 0.285], ["O", 0.6199, 0.1476, 0.863], ["Al", 0.6095, 0.0584, 0.0043], ["O", 0.9236, 0.9267, 0.6139], ["O", 0.397, 0.9363, 0.503], ["Al", 0.3579, 0.0317, 0.897], ["Al", 0.2018, 0.2178, 0.5405], ["O", 0.3989, 0.6461, 0.266], ["N", 0.4577, 0.5199, 0.6077], ["O", 0.1595, 0.7616, 0.8486], ["O", 0.4499, 0.2743, 0.2468], ["Al", 0.453, 0.2109, 0.1032], ["Al", 0.025, 0.8977, 0.4119], ["O", 0.8109, 0.6702, 0.9926], ["Al", 0.4212, 0.0371, 0.6214], ["Al", 0.5129, 0.3817, 0.3357], ["N", 0.0725, 0.1494, 0.1959], ["O", 0.0059, 0.4138, 0.6451], ["O", 0.3679, 0.4427, 0.3576], ["O", 0.5123, 0.848, 0.3249], ["Sn", 0.4078, 0.5844, 0.452], ["O", 0.8056, 0.1414, 0.9836], ["Sn", 0.9643, 0.3886, 0.8213], ["O", 0.5957, 0.51, 0.3248], ["Al", 0.1219, 0.1319, 0.7854], ["Al", 0.2886, 0.8459, 0.4372], ["N", 0.0958, 0.1545, 0.6354], ["Sn", 0.9474, 0.1512, 0.3189], ["Sn", 0.6594, 0.1346, 0.253], ["O", 0.7979, 0.6743, 0.5791], ["O", 0.9383, 0.2561, 0.4674], ["Al", 0.3202, 0.7473, 0.1826], ["O", 0.9648, 0.8691, 0.9562], ["Al", 0.7945, 0.6642, 0.7395], ["Al", 0.2294, 0.3745, 0.3761], ["O", 0.1405, 0.8405, 0.4884], ["Al", 0.0676, 0.6578, 0.7904], ["N", 0.6176, 0.2085, 0.0991], ["Al", 0.7599, 0.7288, 0.1189], ["O", 0.5656, 0.6787, 0.4532], ["O", 0.576, 0.0295, 0.6344], ["N", 0.7442, 0.4187, 0.56], ["O", 0.4254, 0.2984, 0.9713], ["Al", 0.6736, 0.2879, 0.492], ["O", 0.2331, 0.2174, 0.3826], ["O", 0.0792, 0.261, 0.8556], ["Al", 0.8148, 0.8283, 0.5616], ["O", 0.6095, 0.7126, 0.0944], ["O", 0.5229, 0.326, 0.4809], ["O", 0.0964, 0.6061, 0.4139], ["N", 0.8795, 0.4856, 0.3828], ["Sn", 0.5645, 0.6824, 0.2637], ["N", 0.2532, 0.6881, 0.0569], ["O", 0.8415, 0.5192, 0.7869], ["N", 0.6904, 0.8933, 0.4816], ["Al", 0.0213, 0.5316, 0.3121], ["O", 0.2662, 0.8527, 0.2836], ["O", 0.5275, 0.7964, 0.6435], ["Al", 0.4693, 0.942, 0.2097], ["O", 0.848, 0.0644, 0.755], ["O", 0.448, 0.0831, 0.0078], ["O", 0.0722, 0.9918, 0.8146], ["N", 0.3574, 0.172, 0.5712], ["Sn", 0.3961, 0.3535, 0.6259], ["O", 0.8209, 0.2905, 0.7684], ["Sn", 0.483, 0.6447, 0.7247], ["Sn", 0.8994, 0.5363, 0.0308], ["N", 0.0493, 0.5398, 0.8958], ["O", 0.1182, 0.9471, 0.0677], ["N", 0.361, 0.0625, 0.2288], ["N", 0.2262, 0.3801, 0.5333]]}, "structure_after_r2scan": {"lattice_angstrom": [[11.664, -0.035, -0.233], [-0.035, 11.726, 0.033], [-0.233, 0.033, 11.427]], "sites_fractional": [["Al", 0.9797, 0.8918, 0.1145], ["O", 0.7589, 0.1576, 0.5499], ["O", 0.9357, 0.7296, 0.7574], ["O", 0.2594, 0.1449, 0.8672], ["Sn", 0.256, 0.3207, 0.9051], ["Al", 0.1626, 0.6837, 0.5227], ["O", 0.6003, 0.9925, 0.1673], ["Sn", 0.0568, 0.3068, 0.1256], ["Sn", 0.911, 0.904, 0.7938], ["Al", 0.1558, 0.4536, 0.6507], ["Sn", 0.587, 0.9087, 0.7684], ["O", 0.9, 0.8177, 0.4266], ["O", 0.8387, 0.8511, 0.15], ["O", 0.6673, 0.3747, 0.9088], ["O", 0.1316, 0.6085, 0.656], ["Al", 0.5416, 0.8296, 0.4876], ["Al", 0.1256, 0.8961, 0.9261], ["N", 0.2748, 0.4064, 0.758], ["Al", 0.5222, 0.7927, 0.9941], ["Sn", 0.1561, 0.5506, 0.0479], ["N", 0.0182, 0.5824, 0.1544], ["Sn", 0.9342, 0.1114, 0.5903], ["O", 0.4167, 0.9925, 0.7677], ["N", 0.4391, 0.7254, 0.8685], ["N", 0.9264, 0.3683, 0.9993], ["O", 0.647, 0.5968, 0.7539], ["O", 0.8879, 0.2846, 0.2133], ["Sn", 0.6981, 0.4259, 0.7317], ["O", 0.0124, 0.0455, 0.4444], ["N", 0.2074, 0.3782, 0.0645], ["Sn", 0.4022, 0.1603, 0.3868], ["N", 0.8058, 0.0523, 0.3034], ["O", 0.5434, 0.3256, 0.7254], ["Al", 0.8039, 0.3961, 0.2737], ["O", 0.699, 0.305, 0.3329], ["O", 0.4247, 0.836, 0.1097], ["O", 0.7518, 0.829, 0.7371], ["N", 0.3169, 0.7115, 0.5148], ["O", 0.7654, 0.4571, 0.1369], ["Al", 0.6632, 0.044, 0.5162], ["Sn", 0.7727, 0.8795, 0.318], ["N", 0.5751, 0.1248, 0.4089], ["N", 0.608, 0.9131, 0.941], ["Sn", 0.7334, 0.5764, 0.4428], ["Al", 0.7773, 0.1608, 0.8391], ["Al", 0.5534, 0.2795, 0.8721], ["Sn", 0.1892, 0.0137, 0.2167], ["Al", 0.9019, 0.3908, 0.5202], ["Al", 0.2951, 0.7574, 0.915], ["Sn", 0.7678, 0.3009, 0.0447], ["O", 0.2809, 0.91, 0.9324], ["O", 0.0377, 0.918, 0.2644], ["O", 0.0965, 0.3993, 0.2846], ["N", 0.7358, 0.702, 0.2865], ["O", 0.6242, 0.1445, 0.8661], ["Al", 0.6049, 0.057, 0.0095], ["O", 0.9241, 0.9267, 0.6159], ["O", 0.3985, 0.9387, 0.5048], ["Al", 0.3567, 0.0323, 0.8989], ["Al", 0.2011, 0.217, 0.5405], ["O", 0.3967, 0.6494, 0.2672], ["N", 0.4578, 0.518, 0.6046], ["O", 0.1561, 0.7655, 0.8422], ["O", 0.4487, 0.2773, 0.236], ["Al", 0.4648, 0.2218, 0.0935], ["Al", 0.0241, 0.8984, 0.4184], ["O", 0.8038, 0.6681, 0.9884], ["Al", 0.4227, 0.0393, 0.6231], ["Al", 0.4956, 0.3916, 0.3256], ["N", 0.0706, 0.1448, 0.191], ["O", 0.0034, 0.4127, 0.6448], ["O", 0.354, 0.4485, 0.3479], ["O", 0.511, 0.8466, 0.3286], ["Sn", 0.4026, 0.5875, 0.448], ["O", 0.822, 0.1498, 0.9848], ["Sn", 0.9645, 0.3886, 0.8216], ["O", 0.5885, 0.5102, 0.3156], ["Al", 0.1206, 0.1331, 0.7922], ["Al", 0.2898, 0.8464, 0.4417], ["N", 0.0975, 0.1561, 0.6386], ["Sn", 0.9492, 0.1485, 0.3146], ["Sn", 0.6631, 0.1378, 0.2585], ["O", 0.7929, 0.6739, 0.5794], ["O", 0.9396, 0.2547, 0.4629], ["Al", 0.3167, 0.7498, 0.1808], ["O", 0.9675, 0.8623, 0.9584], ["Al", 0.7913, 0.6636, 0.7427], ["Al", 0.2215, 0.3752, 0.3726], ["O", 0.1426, 0.8381, 0.4919], ["Al", 0.0656, 0.658, 0.7864], ["N", 0.6255, 0.206, 0.0972], ["Al", 0.7565, 0.7254, 0.117], ["O", 0.5649, 0.6753, 0.454], ["O", 0.5781, 0.0288, 0.6389], ["N", 0.7395, 0.413, 0.5536], ["O", 0.4329, 0.3017, 0.9613], ["Al", 0.662, 0.2785, 0.4824], ["O", 0.2332, 0.2206, 0.3796], ["O", 0.0802, 0.2623, 0.8609], ["Al", 0.8166, 0.8256, 0.5619], ["O", 0.6052, 0.7086, 0.0927], ["O", 0.5122, 0.3298, 0.4683], ["O", 0.1077, 0.603, 0.4098], ["N", 0.8817, 0.4867, 0.3828], ["Sn", 0.5623, 0.6837, 0.2634], ["N", 0.2557, 0.6858, 0.0512], ["O", 0.8397, 0.5181, 0.7881], ["N", 0.6915, 0.8947, 0.4825], ["Al", 0.0209, 0.5341, 0.309], ["O", 0.263, 0.8473, 0.2853], ["O", 0.5313, 0.7962, 0.645], ["Al", 0.4656, 0.9427, 0.2147], ["O", 0.8461, 0.0611, 0.7576], ["O", 0.4472, 0.0866, 0.014], ["O", 0.0696, 0.9951, 0.8226], ["N", 0.3581, 0.1742, 0.5737], ["Sn", 0.3913, 0.3565, 0.6261], ["O", 0.8217, 0.2892, 0.766], ["Sn", 0.481, 0.6459, 0.721], ["Sn", 0.9003, 0.5395, 0.0266], ["N", 0.0504, 0.5405, 0.8933], ["O", 0.1231, 0.9355, 0.0755], ["N", 0.3586, 0.0557, 0.2456], ["N", 0.221, 0.3792, 0.5319]]}, "notes_on_the_results": {"known_limit": "Against 12 measured cases on GaN and SiC, ten of this method's conduction edges were within about 0.8 eV, as often high as low. MgO's was about 3 eV too low, and that of an oxide of Al and Ti 1.5 eV too high. So a change in the barrier for electrons between insulators was no better than predicting none. "}, "run_times": ["r²SCAN and HSE06 on the channel's crystal in our DFT code (4 atoms): 11 s on 16 vCPUs (Intel Xeon).", "melt, quench and vibrations of the glass with PET-MAD, 6 runs (124 atoms): 1,227 to 1,915 s each on 4 vCPUs (AMD EPYC, Intel Xeon).", "r²SCAN relaxation of the glass in our DFT code, 6 runs (124 atoms): 236 to 917 s each on 16 vCPUs (Intel Xeon).", "levels of the glass in our DFT code, once with HSE06 and twice with dielectric-dependent PBE0, 6 runs (124 atoms): 393 to 1,036 s each on 16 vCPUs (Intel Xeon).", "melt and quench of the insulator on the channel with PET-MAD, 10 runs (307 atoms): 857 to 1,522 s each on 16 vCPUs (AMD EPYC, Intel Xeon).", "r²SCAN relaxation of the stack in our DFT code, 10 runs (397 atoms): 455 to 1,430 s each on 16 vCPUs (Intel Xeon)."]}